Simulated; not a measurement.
{"formula": "Er3Al5O12", "space_group": "Ia-3d", "property": "relaxed structure and ground state", "method": {"name": "SCAN", "program": "VASP 6.6.1", "in_general": "The crystal is relaxed with density functional theory in VASP, a plane-wave PAW code, using SCAN, a meta-GGA functional, with spin. DFT starts from a learned potential's guess (PET-MAD or PET-OMat) where that lies near the starting structure, and from the starting structure too where the guess goes far. A few collinear magnetic orders are tried wherever a moment survives, and the relaxation keeps the starting symmetry unless such an order lowers it. All this is at 0 K, for perfectly ordered crystals, without zero-point energy, spin–orbit coupling, a Hubbard U or long-range dispersion forces. VASP gives the energies, forces and stresses, and our own optimiser moves the atoms and the cell, with the stress corrected for the finite cutoff.", "caveats": ["Holding 4f in the core can leave false steps in formation energy against La and Lu, which keep it in the valence. We haven't measured them in SCAN. A frozen 4f shell overstates the lanthanides' contraction. In our r²SCAN tests against measured cells, insulators' volumes were typically 2% too large with Pr or Nd and 1 to 2% too small with Dy to Tm, against 0.5% too large with Y, La or Lu.", "Our PAW files hold the 4f electrons of Er in the core, as those of a trivalent ion, so its 4f moments and levels are left out unless a method treats that shell by name."]}, "notes": ["Er is calculated as trivalent, with its 4f electrons held in the core, so their moment and levels are left out.", "Holding 4f in the core can leave false steps in formation energy against La and Lu, which keep it in the valence. We haven't measured them in SCAN. A frozen 4f shell overstates the lanthanides' contraction. In our r²SCAN tests against measured cells, insulators' volumes were typically 2% too large with Pr or Nd and 1 to 2% too small with Dy to Tm, against 0.5% too large with Y, La or Lu."], "structure": {"cell": {"a": 11.902}, "sites": [["Er", "24c", 0.125, 0, 0.25], ["Al", "16a", 0, 0, 0], ["Al", "24d", 0.375, 0, 0.25], ["O", "96h", 0.0299, 0.0516, 0.6493]], "relaxed_in": "SCAN", "starting_structure": "a measured one from the Crystallography Open Database", "before_relaxation": {"space_group": "Ia-3d", "cell": {"a": 11.983}, "sites": [["Er", "24c", 0.125, 0, 0.25], ["Al", "16a", 0, 0, 0], ["Al", "24d", 0.375, 0, 0.25], ["O", "96h", 0.0303, 0.051, 0.649]]}}, "values": {"volume_Å3_per_atom": 10.54, "density_g_per_cm3": 6.53, "formation_energy_eV_per_atom": -3.634, "band_gap_eV": 5.28, "least_direct_gap_eV": 5.28, "magnetic_order_without_4f_moments": "none"}, "measured": ["Measured at 295 K: a = 11.983 Å (Dobrzycki et al., Inorganic Chemistry, 2004; COD 4312132). The relaxed volume is 2.0% smaller. In the measured cell, the relaxed fractional coordinates put every atom within 0.01 Å of its measured place."], "notes_on_the_results": {"notes": ["Relaxed Er₃Al₅O₁₂: space group Ia-3d, 80 atoms in the primitive cell, 10.54 Å³ per atom, 6.53 g/cm³", "Neighbours: Er has 8 O (4 at 2.28 and 4 at 2.41 Å). Al1 has 6 O at 1.91 Å [AlO₆ octahedron, angles 86 to 94°]. Al2 has 4 O at 1.76 Å [AlO₄ tetrahedron, angles 100 to 114°]. O has 2 Al at 1.76 and 1.91 Å (130° apart) and 2 Er at 2.28 and 2.41 Å. The shortest Er–Al distance is 2.98 Å, Al–Al 3.33 Å and Er–Er 3.64 Å.", "Formation energy: −3.634 eV per atom, from hcp Er (space group P6_3/mmc, with weak ferromagnetic 5d moments in SCAN), fcc Al (space group Fm-3m) and O₂ molecules.", "Magnetism: no moments survive from a start with parallel spins. Er's 4f moment is left out, since its 4f electrons are held in the core.", "Band gap (SCAN): 5.28 eV, direct, at Γ."]}, "run_times": {"this_calculation": ["The learned potential PET-OMat, first guess at the structure, which DFT may not use (80 atoms): 11 s on 4 vCPUs (Intel Xeon).", "VASP, SCAN single point (80 atoms, 2×2×2 k-mesh, spin-polarised, light settings): 62 min on 4 vCPUs (AMD EPYC).", "VASP, SCAN single point (80 atoms, 3×3×3 k-mesh): 14 min on 16 vCPUs (AMD EPYC).", "The learned potential PET-OMat, finite-difference Hessian to precondition DFT's relaxation (80 atoms): 11 s on 4 vCPUs (AMD EPYC).", "VASP, SCAN relaxation (80 atoms, 2×2×2 k-mesh, 3 steps): 32 min on 16 vCPUs (AMD EPYC).", "VASP, SCAN single point with band energies (80 atoms, 3×3×3 k-mesh, bands at 10 k-points): 26 min on 16 vCPUs (AMD EPYC).", "Together these used 23 vCPU-hours."]}}